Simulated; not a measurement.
{"material": "amorphous Sr₀.₇La₀.₃O₀.₇N₀.₃ on monolayer WS₂", "family": "amorphous insulators on monolayer channels", "design": {"channel": "WS2", "host": "Sr", "guest": "La", "share": 0.3, "nitrogen": 0.3}, "what": "one periodic stack of amorphous Sr₀.₇La₀.₃O₀.₇N₀.₃ and monolayer WS₂, with two interfaces", "formula": "La16Sr38W12H8N18O39S24", "method": "A stack is periodic, with one perfect trigonal prismatic sheet of 12 formula units between the two faces of a film of the insulator. The film was melted and quenched alone by the learned potential PET-MAD, with every mass set to 25 u, and four hydrogens on each face, which extra anions balance (two H₂O in an oxide). Restraints kept it within 21 Å, the anions apart, and each hydrogen on an anion near its face. That potential, with D3's dispersion, laid the sheet on the film and set the stack's height. Then r²SCAN+rVV10 relaxed its atoms for up to about eight steps at Γ, and r²SCAN at one other k-point lined up the sheet and the film's middle by the potentials at their atoms. The insulator's edges are medians over 6 cells of the glass alone, which PET-MAD quenched and r²SCAN relaxed. They are from PBE0 with 1/ε∞ of exact exchange, in one snapshot of PET-MAD's zero-point and 300 K vibrations. The sheet is cut from the 2H crystal, as r²SCAN+rVV10 relaxes that. Its edges are the free sheet's in HSE06, each moved as spin–orbit coupling moves r²SCAN's. The code is our DFT code, but for the crystal, the spin–orbit shifts and the glass's ε∞, which are VASP's.", "check_against_measurements": {"summary": "This method failed its check, against 20 barriers for holes by photoemission on MoS₂ and WS₂ of one or more layers. A change of insulator was 1.31 eV off (root mean square), where 0.5 was allowed and predicting no change gives 1.28. The values were 1.0 eV off, and the worst, one each of TiO₂ and ZnO, 2.5 eV. Three changes of channel on silica were 0.95 eV off, against 0.57. Six conduction edges by internal photoemission were from 0.4 eV too low to 1.4 eV too high. These figures are from before hydrogen was tethered to the anions in the melt. The channel's gap, which the barrier for electrons subtracts, is unchecked, as are the density, the permittivity and the bonds.", "properties": {}}, "caveats": ["The barriers rest on the dipoles of the film's faces, which the potential and the assumed amount of hydrogen set, and the standard errors leave that out. The potential feels no long-range field, and nothing keeps a film unpolarised. So a stack's barriers are for the film's middle, between faces whose own can differ by 2 eV. An insulator that is grown on a sheet may meet it quite differently, and its screening of the sheet's gap isn't included.", "A stack has a gap if r²SCAN gives it over 0.3 eV at its one k-point. The others are averaged in, and the mean is unsound if they are the majority.", "By our own rule, a cell is partly crystallised if its cations' strongest Bragg peak is over half a perfect crystal's. Glassy ones have 0.15 to 0.4 of it, and some lie between.", "The hybrid's gaps of these glasses can miss those of real films by about 2 eV either way. Silica's is 9.9 eV against a measured 8.9 (Afanas'ev and Stesmans, 2000).", "The quick quench leaves defects in some films, such as molecules of water, or silicon with under four anions."], "caution": "Some of these results are doubtful; see the notes after them.", "this_stack": {"electron_barrier_ev": null, "hole_barrier_ev": null, "r2scan_gap_at_one_k_point_ev": 0.225}, "mean_of_all_stacks": {"electron_barrier_ev": null, "hole_barrier_ev": null, "percent_with_a_gap": 0.0}, "partly_crystallised": false, "strongest_bragg_peak_of_the_cations": 0.37, "closest_pair_across_without_hydrogen": {"atoms": "S–Sr", "angstrom": 2.94}, "hydrogens_on_no_anion": 0, "oxygens_with_two_or_more_hydrogens": 0, "quench_ps": 15.6, "structure_from_learned_potential": {"lattice_angstrom": [[10.97, 0.0, 0.0], [-5.485, 9.5, 0.0], [0.0, 0.0, 28.066]], "sites_fractional": [["W", 0.1342, 0.705, 0.0606], ["S", 0.8031, 0.373, 0.0036], ["S", 0.8008, 0.372, 0.1151], ["W", 0.3018, 0.0408, 0.0594], ["S", 0.9708, 0.7068, 0.0035], ["S", 0.9684, 0.7056, 0.1162], ["W", 0.1361, 0.2067, 0.0594], ["S", 0.8043, 0.8735, 0.003], ["S", 0.8016, 0.8725, 0.1153], ["W", 0.2987, 0.5344, 0.0589], ["S", 0.9682, 0.2057, 0.0036], ["S", 0.9683, 0.2052, 0.1154], ["W", 0.4708, 0.8772, 0.059], ["S", 0.1338, 0.5388, 0.004], ["S", 0.1358, 0.5381, 0.1161], ["W", 0.4677, 0.3741, 0.0578], ["S", 0.135, 0.0388, 0.0044], ["S", 0.1361, 0.0401, 0.1155], ["W", 0.6378, 0.7068, 0.0585], ["S", 0.2997, 0.3709, 0.0019], ["S", 0.3035, 0.3726, 0.115], ["W", 0.8012, 0.039, 0.0592], ["S", 0.468, 0.7051, 0.0037], ["S", 0.4658, 0.7055, 0.1117], ["W", 0.6357, 0.2056, 0.0587], ["S", 0.3003, 0.8743, 0.0048], ["S", 0.3032, 0.8744, 0.1153], ["W", 0.8042, 0.5406, 0.0592], ["S", 0.4686, 0.2054, 0.0027], ["S", 0.4687, 0.2102, 0.1128], ["W", 0.969, 0.8715, 0.0599], ["S", 0.6382, 0.5401, 0.003], ["S", 0.6349, 0.5394, 0.1141], ["W", 0.9686, 0.3722, 0.0599], ["S", 0.6363, 0.0407, 0.0028], ["S", 0.6361, 0.0402, 0.1151], ["O", 0.9179, 0.5214, 0.4167], ["Sr", 0.6154, 0.5968, 0.5394], ["La", 0.7034, 0.6045, 0.6555], ["Sr", 0.4332, 0.3519, 0.4126], ["N", 0.0832, 0.7671, 0.7847], ["Sr", 0.6152, 0.638, 0.3089], ["O", 0.324, 0.095, 0.4373], ["O", 0.4486, 0.1485, 0.7779], ["Sr", 0.9161, 0.8802, 0.7577], ["N", 0.0802, 0.473, 0.7348], ["O", 0.8581, 0.3846, 0.244], ["O", 0.321, 0.8295, 0.3904], ["Sr", 0.9603, 0.3242, 0.6592], ["La", 0.6877, 0.301, 0.5834], ["Sr", 0.2991, 0.8954, 0.2292], ["O", 0.845, 0.6706, 0.5691], ["La", 0.3092, 0.7285, 0.914], ["O", 0.8227, 0.4468, 0.6549], ["O", 0.588, 0.2921, 0.3775], ["O", 0.6474, 0.1117, 0.3099], ["O", 0.1611, 0.7726, 0.5235], ["O", 0.1593, 0.414, 0.6034], ["La", 0.9708, 0.2272, 0.7744], ["Sr", 0.931, 0.5865, 0.4986], ["Sr", 0.112, 0.5061, 0.2432], ["Sr", 0.2316, 1.0, 0.8336], ["Sr", 0.6013, 0.663, 0.9071], ["Sr", 0.0891, 0.0535, 0.4225], ["La", 0.2166, 0.6491, 0.7999], ["O", 0.1779, 0.108, 0.5706], ["N", 0.8609, 0.674, 0.3312], ["N", 0.5085, 0.1024, 0.5268], ["N", 0.9464, 0.765, 0.681], ["Sr", 0.3948, 0.6534, 0.4036], ["Sr", 0.9428, 0.6839, 0.8614], ["Sr", 0.3807, 0.242, 0.517], ["La", 0.7629, 0.0008, 0.3455], ["Sr", 0.7302, 0.1463, 0.2284], ["O", 0.5072, 0.122, 0.2098], ["N", 0.2361, 0.4198, 0.479], ["La", 0.431, 0.0654, 0.3496], ["Sr", 0.3514, 0.012, 0.604], ["Sr", 0.2561, 0.3609, 0.8722], ["O", 0.648, 0.4957, 0.735], ["O", 0.9994, 0.2488, 0.8585], ["N", 0.2774, 0.0587, 0.2921], ["Sr", 0.5701, 0.2546, 0.6973], ["N", 0.0022, 0.0733, 0.3465], ["La", 0.7194, 0.9197, 0.4674], ["O", 0.749, 0.7259, 0.8379], ["Sr", 0.6823, 0.2673, 0.4561], ["Sr", 0.9431, 0.9626, 0.6357], ["N", 0.6196, 0.7743, 0.6516], ["La", 0.0142, 0.9147, 0.2941], ["O", 0.7621, 0.008, 0.7871], ["N", 0.1878, 0.2956, 0.4621], ["O", 0.3935, 0.3997, 0.8025], ["O", 0.0897, 0.0937, 0.7957], ["Sr", 0.2755, 0.2307, 0.7447], ["Sr", 0.1868, 0.3091, 0.3176], ["Sr", 0.0049, 0.8942, 0.5337], ["La", 0.7739, 0.6489, 0.4074], ["O", 0.5947, 0.5137, 0.2375], ["Sr", 0.2898, 0.2931, 0.6265], ["Sr", 0.01, 0.3572, 0.4168], ["O", 0.3197, 0.1249, 0.6762], ["Sr", 0.4071, 0.2748, 0.2305], ["O", 0.4934, 0.398, 0.8974], ["N", 0.6538, 0.7893, 0.3943], ["O", 0.8248, 0.4508, 0.8185], ["La", 0.6642, 0.9684, 0.7014], ["Sr", 0.0232, 0.6577, 0.6192], ["O", 0.627, 0.2062, 0.877], ["Sr", 0.8745, 0.9919, 0.8663], ["La", 0.5844, 0.3621, 0.8201], ["O", 0.4068, 0.481, 0.3533], ["O", 0.6214, 0.4634, 0.4733], ["La", 0.0915, 0.6753, 0.3489], ["La", 0.3467, 0.642, 0.6754], ["O", 0.4858, 0.7819, 0.5016], ["N", 0.9271, 0.1048, 0.6978], ["Sr", 0.2493, 0.8934, 0.7134], ["O", 0.8996, 0.8365, 0.4586], ["N", 0.0838, 0.469, 0.3373], ["O", 0.3339, 0.868, 0.8568], ["Sr", 0.89, 0.3606, 0.8922], ["Sr", 0.5914, 0.7058, 0.2004], ["Sr", 0.2631, 0.6128, 0.5474], ["Sr", 0.0163, 0.2428, 0.5394], ["N", 0.6331, 0.1167, 0.6412], ["La", 0.3539, 0.9171, 0.475], ["La", 0.9096, 0.5592, 0.7402], ["O", 0.0973, 0.5884, 0.8833], ["O", 0.8798, 0.3624, 0.5257], ["O", 0.1923, 0.3187, 0.2322], ["Sr", 0.8424, 0.582, 0.2264], ["O", 0.6242, 0.9013, 0.8975], ["N", 0.7649, 0.8791, 0.2626], ["N", 0.2913, 0.7701, 0.6308], ["O", 0.0873, 0.7152, 0.2617], ["O", 0.8372, 0.988, 0.5463], ["O", 0.3871, 0.6147, 0.8643], ["O", 0.789, 0.1266, 0.4261], ["Sr", 0.7917, 0.3731, 0.3277], ["O", 0.0509, 0.9291, 0.8953], ["O", 0.3699, 0.7092, 0.2207], ["Sr", 0.5554, 0.998, 0.8213], ["Sr", 0.5428, 0.6441, 0.7851], ["N", 0.5311, 0.3961, 0.5958], ["Sr", 0.6014, 0.9278, 0.5815], ["N", 0.4167, 0.7828, 0.7457], ["H", 0.1542, 0.2829, 0.201], ["H", 0.3474, 0.693, 0.187], ["H", 0.8224, 0.9475, 0.2355], ["H", 0.5182, 0.1361, 0.1758], ["H", 0.508, 0.3559, 0.9256], ["H", 0.57, 0.165, 0.905], ["H", 0.6367, 0.9603, 0.9247], ["H", 0.0734, 0.9426, 0.9288]]}, "structure_after_r2scan": {"lattice_angstrom": [[10.97, 0.0, 0.0], [-5.485, 9.5, 0.0], [0.0, 0.0, 28.066]], "sites_fractional": [["W", 0.1321, 0.7433, 0.0606], ["S", 0.8162, 0.4098, 0.0041], ["S", 0.8142, 0.4089, 0.1159], ["W", 0.3147, 0.0784, 0.0604], ["S", 0.9816, 0.7494, 0.9999], ["S", 0.9807, 0.7492, 0.1213], ["W", 0.1538, 0.2512, 0.0603], ["S", 0.8187, 0.9107, 0.0036], ["S", 0.8149, 0.9098, 0.1158], ["W", 0.3148, 0.5575, 0.0598], ["S", 0.9838, 0.247, 0.0033], ["S", 0.9826, 0.245, 0.1171], ["W", 0.4945, 0.9303, 0.0587], ["S", 0.1503, 0.5782, 0.0071], ["S", 0.1523, 0.579, 0.1154], ["W", 0.4682, 0.4114, 0.0589], ["S", 0.1504, 0.0803, 0.0045], ["S", 0.1511, 0.0803, 0.1172], ["W", 0.6506, 0.7452, 0.0591], ["S", 0.3096, 0.404, 0.9981], ["S", 0.3139, 0.4053, 0.121], ["W", 0.8188, 0.0796, 0.0594], ["S", 0.4795, 0.7446, 0.0057], ["S", 0.4781, 0.7483, 0.1111], ["W", 0.6494, 0.2383, 0.0595], ["S", 0.3112, 0.9108, 0.0057], ["S", 0.3133, 0.9083, 0.1144], ["W", 0.8339, 0.5874, 0.0599], ["S", 0.4817, 0.2458, 0.0045], ["S", 0.4826, 0.2501, 0.1143], ["W", 0.9842, 0.9093, 0.0605], ["S", 0.6544, 0.576, 0.0051], ["S", 0.6526, 0.5754, 0.113], ["W", 0.9816, 0.4099, 0.0607], ["S", 0.6593, 0.085, 0.0008], ["S", 0.6579, 0.0815, 0.1171], ["O", 0.9045, 0.4973, 0.4143], ["Sr", 0.6121, 0.5807, 0.5358], ["La", 0.7045, 0.6041, 0.655], ["Sr", 0.4185, 0.3213, 0.4112], ["N", 0.0848, 0.7746, 0.7854], ["Sr", 0.6053, 0.6141, 0.308], ["O", 0.3286, 0.0687, 0.4375], ["O", 0.4536, 0.1592, 0.7789], ["Sr", 0.9181, 0.8842, 0.7564], ["N", 0.0946, 0.4907, 0.7316], ["O", 0.8388, 0.3511, 0.2429], ["O", 0.304, 0.794, 0.3928], ["Sr", 0.9661, 0.3262, 0.6583], ["La", 0.6881, 0.2962, 0.5827], ["Sr", 0.2851, 0.8605, 0.2302], ["O", 0.8379, 0.6463, 0.5677], ["La", 0.306, 0.7389, 0.9175], ["O", 0.8196, 0.4411, 0.6557], ["O", 0.5776, 0.2697, 0.3748], ["O", 0.6337, 0.0817, 0.3094], ["O", 0.1559, 0.7545, 0.5249], ["O", 0.1489, 0.3956, 0.5972], ["La", 0.9808, 0.2355, 0.7739], ["Sr", 0.9278, 0.5694, 0.4964], ["Sr", 0.0922, 0.4658, 0.2424], ["Sr", 0.2337, 0.0064, 0.8335], ["Sr", 0.6071, 0.6836, 0.9082], ["Sr", 0.0842, 0.0017, 0.418], ["La", 0.2175, 0.6565, 0.8031], ["O", 0.1731, 0.0983, 0.5677], ["N", 0.8567, 0.6658, 0.3306], ["N", 0.5033, 0.0801, 0.5284], ["N", 0.9492, 0.7657, 0.6792], ["Sr", 0.3833, 0.6209, 0.4061], ["Sr", 0.9417, 0.6913, 0.8613], ["Sr", 0.3805, 0.2198, 0.5158], ["La", 0.7484, 0.9707, 0.3455], ["Sr", 0.7109, 0.1113, 0.2288], ["O", 0.4873, 0.0916, 0.2077], ["N", 0.2332, 0.3817, 0.4616], ["La", 0.4249, 0.0334, 0.3522], ["Sr", 0.3577, 0.0065, 0.6062], ["Sr", 0.2645, 0.3738, 0.8747], ["O", 0.6506, 0.4986, 0.7351], ["O", 0.0107, 0.2641, 0.8578], ["N", 0.2652, 0.0155, 0.2956], ["Sr", 0.5712, 0.2554, 0.6968], ["N", 0.9898, 0.0443, 0.3476], ["La", 0.7157, 0.8967, 0.4669], ["O", 0.7502, 0.7377, 0.8373], ["Sr", 0.6661, 0.2414, 0.4557], ["Sr", 0.9456, 0.9648, 0.6351], ["N", 0.6259, 0.7745, 0.6561], ["La", 0.0004, 0.8945, 0.2916], ["O", 0.7687, 0.0276, 0.787], ["N", 0.1705, 0.252, 0.4552], ["O", 0.3934, 0.408, 0.8032], ["O", 0.0899, 0.0958, 0.7957], ["Sr", 0.2805, 0.2346, 0.7452], ["Sr", 0.1725, 0.2852, 0.3201], ["Sr", 0.9994, 0.8754, 0.5349], ["La", 0.7585, 0.6185, 0.4058], ["O", 0.5845, 0.4881, 0.2369], ["Sr", 0.2836, 0.2822, 0.6242], ["Sr", 0.9855, 0.3251, 0.4179], ["O", 0.3197, 0.1242, 0.6768], ["Sr", 0.3995, 0.2457, 0.2366], ["O", 0.5094, 0.4219, 0.8979], ["N", 0.642, 0.7643, 0.3962], ["O", 0.831, 0.4572, 0.8179], ["La", 0.6696, 0.9735, 0.7027], ["Sr", 0.0199, 0.6499, 0.6194], ["O", 0.628, 0.2179, 0.8779], ["Sr", 0.8846, 0.0062, 0.8644], ["La", 0.5888, 0.3724, 0.82], ["O", 0.3984, 0.457, 0.352], ["O", 0.6058, 0.4334, 0.4724], ["La", 0.0785, 0.6444, 0.3475], ["La", 0.3466, 0.6422, 0.6819], ["O", 0.4879, 0.7555, 0.5057], ["N", 0.9384, 0.1111, 0.6975], ["Sr", 0.2432, 0.8894, 0.7128], ["O", 0.8917, 0.8003, 0.4599], ["N", 0.062, 0.4318, 0.3363], ["O", 0.3358, 0.8757, 0.8587], ["Sr", 0.892, 0.3661, 0.8919], ["Sr", 0.5696, 0.6745, 0.1994], ["Sr", 0.2673, 0.6177, 0.5564], ["Sr", 0.0094, 0.2262, 0.5356], ["N", 0.6307, 0.1108, 0.6418], ["La", 0.3534, 0.8925, 0.4766], ["La", 0.9133, 0.5626, 0.7399], ["O", 0.095, 0.5985, 0.887], ["O", 0.8682, 0.3375, 0.5191], ["O", 0.179, 0.2764, 0.2354], ["Sr", 0.8308, 0.5532, 0.2248], ["O", 0.6408, 0.9242, 0.8977], ["N", 0.7475, 0.8554, 0.2596], ["N", 0.288, 0.7601, 0.6318], ["O", 0.0721, 0.6744, 0.2599], ["O", 0.8375, 0.9734, 0.5464], ["O", 0.3886, 0.6272, 0.8686], ["O", 0.7612, 0.0948, 0.4223], ["Sr", 0.7808, 0.3404, 0.327], ["O", 0.0536, 0.938, 0.895], ["O", 0.3481, 0.6689, 0.2202], ["Sr", 0.5581, 0.0073, 0.8228], ["Sr", 0.5438, 0.6515, 0.7856], ["N", 0.5232, 0.3775, 0.592], ["Sr", 0.6069, 0.9215, 0.5819], ["N", 0.4193, 0.7891, 0.7483], ["H", 0.1553, 0.255, 0.2022], ["H", 0.3193, 0.6527, 0.187], ["H", 0.8003, 0.91, 0.2291], ["H", 0.4983, 0.1099, 0.174], ["H", 0.5227, 0.3774, 0.9255], ["H", 0.5741, 0.1804, 0.9067], ["H", 0.6485, 0.984, 0.9241], ["H", 0.0746, 0.9468, 0.9285]]}, "definitions": "The barrier for holes is the channel's valence edge less the insulator's, and that for electrons is the insulator's conduction edge less the channel's. By our own rule, the glass's valence edge passes over one filled level for every 20 anions, which in oxides usually puts it 0.2 to 0.7 eV under the highest, and with nitrogen can put it further. Its conduction edge passes over up to as many empty levels that are spread over fewer than ten atoms.", "notes_on_the_results": {"caveats": ["Half or more of this design's stacks partly crystallised, so its mean barriers aren't those of a wholly amorphous insulator."], "why_null": "Most of this design's stacks have no gap, so charge can cross their interfaces and pin the line-up. The mean barriers are left null, as are those of each stack with no gap."}, "run_times": ["r²SCAN and HSE06 on the channel in our DFT code, 2 runs (3 to 12 atoms): 22 to 28 s each on 16 vCPUs (AMD EPYC, Intel Xeon).", "melt, quench and vibrations of the glass with PET-MAD, 6 runs (100 atoms): 1,282 to 2,159 s each on 4 vCPUs (AMD EPYC).", "r²SCAN relaxation of the glass in our DFT code, 6 runs (100 atoms): 199 to 1,052 s each on 16 vCPUs (AMD EPYC, Intel Xeon).", "levels of the glass in our DFT code, once with HSE06 and twice with dielectric-dependent PBE0, 6 runs (100 atoms): 358 to 987 s each on 16 vCPUs (AMD EPYC, Intel Xeon).", "melt and quench of the film with PET-MAD, 16 runs (119 atoms): 1,651 to 2,405 s each on 4 vCPUs (AMD EPYC).", "relaxation of the sheet on the film with PET-MAD and D3, 16 runs (155 atoms): 292 to 1,172 s each on 4 vCPUs (AMD EPYC).", "r²SCAN+rVV10 relaxation of the stack in our DFT code, 16 runs (155 atoms): 101 to 219 s each on 16 vCPUs (AMD EPYC, Intel Xeon)."]}